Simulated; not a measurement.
{"formula": "K3Ta2AsS11", "space_group": "Cc", "property": "the gap and the moments in a hybrid functional", "method": {"name": "a hybrid functional, starting from the crystal as relaxed in r²SCAN", "program": "dft", "settings": {"hybrid": "r2SCANh"}, "run_in": "r²SCANh", "as_run": ["The DFT code calculated the crystal as relaxed in r²SCAN, with no atom moved, in r²SCANh, which has 10% exact exchange at every range, with the rest of exchange and correlation from r²SCAN."], "in_general": "Bands and any moments are made self-consistent in the hybrid from the ground state's magnetic order, with atoms held and without spin–orbit coupling. The less a crystal screens, the more exact exchange it needs. In our tests against 125 nonmagnetic solids' measured gaps, HSE06 was mostly nearer where PBE0 gave under 5 eV, which averaged 0.5 too wide. PBE0 was nearer above. Beyond 6.5 eV both fell short. The DFT code gives the levels and the moments, and our own scripts find the band edges among them."}, "notes": ["The DFT code calculated the crystal as relaxed in r²SCAN, with no atom moved, in r²SCANh, which has 10% exact exchange at every range, with the rest of exchange and correlation from r²SCAN."], "values": {"band_gap_by_r²SCANh_in_eV": 2.73}, "structure": {"cell": {"a": 14.444, "b": 12.679, "c": 9.607, "beta": 99.81}, "sites": [["K", "4a", 0, 0.0661, 0], ["K", "4a", 0.1236, 0.413, 0.7592], ["K", "4a", 0.2455, 0.0709, 0.6598], ["Ta", "4a", 0.1998, 0.23, 0.2801], ["Ta", "4a", 0.3892, 0.2914, 0.098], ["As", "4a", 0.4626, 0.1496, 0.8344], ["S", "4a", 0.0368, 0.1667, 0.6865], ["S", "4a", 0.0974, 0.3024, 0.0721], ["S", "4a", 0.1176, 0.3488, 0.4263], ["S", "4a", 0.1327, 0.0803, 0.3324], ["S", "4a", 0.2048, 0.2047, 0.0263], ["S", "4a", 0.3028, 0.4562, 0.0386], ["S", "4a", 0.3077, 0.4066, 0.2444], ["S", "4a", 0.3315, 0.2506, 0.4795], ["S", "4a", 0.3668, 0.1666, 0.3103], ["S", "4a", 0.4001, 0.3104, 0.844], ["S", "4a", 0.4066, 0.0993, 0.0324]], "relaxed_in": "r²SCAN", "starting_structure": "a measured one from the Crystallography Open Database"}, "notes_on_the_results": {"notes": ["Band gap (r²SCANh): 2.73 eV, indirect, from the zone-boundary point k = (1, 0, 0) to a point near k = (0.86, 0, −0.58). At their nearest, the two edges' k-points lie 0.28 Å⁻¹ apart. The least direct gap is 2.81 eV, at a point near k = (0.2, 0.8, −0.37). r²SCAN's own gap is 2.13 eV, and its least direct gap is 2.21 eV. Here k is in the reciprocal axes of the conventional cell."]}, "run_times": {"this_calculation": ["r²SCANh single point with band energies (34 atoms, 12 k-points, bands at 6 k-points): 61 s on 32 vCPUs (AMD EPYC)."]}}